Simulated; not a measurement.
{"title": "Selective deposition: Ru(tmm)(CO)₃ [tricarbonyl(trimethylenemethane)ruthenium] on a layer of the inhibitor BuPO₃H₂ [butylphosphonic acid] on amorphous HfO₂ with 6.7 OH per nm²", "layer": {"each_molecule_binds_by": "BuPO₃H₂ + OH* → PC₄H₁₀O₃* + H₂O", "molecules_in_the_full_cell": 4, "molecules_per_nm2": 3.3, "note": "The layer is taken as given here, whether or not it would form and last at a process's temperature. Its groups differ in their H atoms, and by their shortest bonds the cell has 2 PC₄H₁₀O₃, 1 PC₄H₁₁O₃ and 1 PC₄H₉O₃."}, "notation": "A star marks what is bound to the surface, and an inhibitor's group is written as its formula in square brackets.", "series": [{"series": "Selective deposition: Ru(tmm)(CO)₃ [tricarbonyl(trimethylenemethane)ruthenium] on a layer of BuPO₃H₂ [butylphosphonic acid] on each surface", "what_changes": "the surface"}, {"series": "Selective deposition: each precursor on a layer of BuPO₃H₂ [butylphosphonic acid] on amorphous HfO₂ with 6.7 OH per nm²", "what_changes": "the precursor"}, {"series": "Selective deposition: Ru(tmm)(CO)₃ [tricarbonyl(trimethylenemethane)ruthenium] on a layer of each inhibitor on amorphous HfO₂ with 6.7 OH per nm²", "what_changes": "the inhibitor"}], "method": {"slab": "The slab was cut from a glass that the learned potential PET-MAD-S 1.6 quenched from the melt, and that r²SCAN+rVV10 relaxed to zero stress. Its lower part is held, and carries three split water molecules. That potential placed the water, and annealed the slab, and r²SCAN+rVV10 then chose among several forms. Learned potentials proposed the layer's packing. For this record DFT relaxed all but the 49 held atoms of the slab's 169 (Hf₂₈P₄C₁₆H₅₀O₇₁), in a periodic cell of 11.05 by 10.82 Å at 92° (1.19 nm²) that is 32.5 Å high. Those atoms and that height are the full layer's.", "dft": "Plane-wave PAW DFT, with a cutoff of 540 eV (around which the plane waves fade out), the Γ point alone, Gaussian smearing of 0.01 eV and a dipole correction. Each gas is one molecule in a box, at the same cutoff. Structures were converged on r²SCAN+rVV10's own forces, to 0.05 eV/Å, or at worst 0.1, unless a doubt says otherwise, by our optimiser, in which a learned potential only chooses the next point. Each energy is then a single point with a search for lower electronic states, magnetic ones included. The values in HSE06-D3(BJ), optB88-vdW, rev-vdW-DF2 and ωB97M-V are such single points on r²SCAN+rVV10's structures, and not those methods' own minima or saddles.", "search": "The structures were proposed by the potential PET-MAD (PET-MAD-S 1.6, learned from r²SCAN without spin), with D3(BJ) added. For binding, the whole precursor was dropped on the layer from up to 32 starts, and the lowest were briefly annealed with the layer. A reaction's own start counts as bound too, unless the potential's way in to it has a hump that would hinder it. A lower start behind such a hump is noted, or listed as a reaction if it binds by over 1.8 eV. Each search's energies count from the lowest, in DFT, of a few forms of the layer alone, among them any lower one that it had itself made. These reactions were searched, unless a note says otherwise: the sort that is fastest on the clean face and up to two others, at the roomiest places that the layer leaves, and the likeliest of a few sorts of attack on the inhibitor. For each, the precursor was lowered into the layer from up to 32 starts, held with its bonds half made, and annealed. The lowest structures were climbed to saddles, or scanned along those bonds. Where the top was low, the precursor was also drawn back out by stages, to look for a higher point on its way in. DFT then converged the best path's top and its products, but didn't follow the path between them. A saddle has a negative curvature in DFT along the reacting bonds, and may have soft unstable motions besides. Where none was reached, the top is a structure that springs held, without the springs' energy, which can lie above or below the true saddle. Where the way in has a top too, the values are for the one whose free energy at 500 K is estimated to be higher, and each rate takes whichever is higher by its own method and temperature. One search or more was repeated with springs that keep the face's reacting atoms or the attacked inhibitor in place, as its first path had strayed. That can also bar a real path, such as one that pulls an atom out of the face. A second learned potential also annealed some of the best structures, and its structure is used where DFT found that clearly lower. A lower pose or path, or another reaction altogether, may exist.", "warnings": "The optimiser's points go through the program's interface for dynamics, which can warn of a trajectory's energy whenever the search jumps to an unrelated structure. A real change of electronic state at a given structure shows against its single point, and is then listed as a doubt.", "states": "All of these are r²SCAN+rVV10's, unless a key names another method. An atom's number is its place in the cell, and a bonded neighbour is any atom within about 1.3 times the sum of the covalent radii, which at a saddle can be a mere contact. Energies count from the surface before the step, with any arriving gas far away. A slab's gap and edges are those of the whole thin slab at its k-points, surface states and underside included, so they aren't the material's own. The dipole is the whole cell's, and is positive where its positive end is on top. The room above a site is the mean distance to the inhibitors' nearest heavy atom from points 1.5, 3 and 4.5 Å above it, each counted up to 6 Å. Positions are those of the precursor and the atoms that hold it, with the vacuum along +z.", "rates": "Rates are by transition-state theory, from each named method's energies on r²SCAN+rVV10's structures, with a value for each temperature. The spread is the range of the methods' logarithms. rev-vdW-DF2 and optB88-vdW are close kin, so their agreement shows little. Gases are ideal, with their translation, rigid rotation, symmetry number and spin. Estimated vibrations come from a rule of ours, which turns a gas's rigid motions into soft vibrations and is fitted to calculated ones, so their prefactors are only typical ones. On 919 calculated states, most of them outside that fit, it misses the free energy's thermal part by 12% on average (about 13-fold in a rate at 280 °C), and by far more with bulky ligands, so it's shifted to match a like calculated state where there is one. For a bulky precursor that is bonded or reacting on an insulator's layer, that shift instead comes from fits of ours to how tightly its structure is held, made on about 4,000 calculated states. With each face left out in turn, they miss those states' thermal part by 5% on average (about threefold in a rate at 250 °C). They're less sure in the most crowded states, and at a top that is no saddle. Every site is taken to cover 0.2 nm², to match the calculated one, to ignore its neighbours and to trap each molecule that strikes it while it's empty. Desorption follows from that by detailed balance. “At once” marks a constant over kT/h, about 10¹³ s⁻¹, where this theory fails and no spread is given. A reaction's rate is how fast an unreacted site is converted for good, if that were its only reaction. A product can fall back until its by-product leaves, or until a further step uses it up, which is assumed to take a second. Only the time that a site spends unreacted is counted, so a rate can exceed that step's. The rate includes the wait for a molecule, so it can't exceed the collisions, and methods that all reach that limit may still differ on the barrier. Tunnelling, other conformers and a weakly bound molecule's free gliding are left out, so the spread isn't the whole error. These are single steps on an ideal face, and not rates of growth."}, "known_errors": ["A second check judged r²SCAN+rVV10's mean errors by pass marks that we fixed beforehand. Its measurements are mostly of small molecules, and its desorptions mostly of weakly bound ones, near 200 K. The 55 free-energy barriers to desorption from metals were 22% off, mostly too high, which passes, but is no better than guessing one value for all (rev-vdW-DF2 was 30% off, mostly too low, and misses). Without Au and Ag r²SCAN+rVV10's error is 32%, which would miss. The 31 on bare oxides and graphite were 18% off, which passes (rev-vdW-DF2 was 29% off, and misses). The 20 prefactors of desorption were 1.5 decades off, mostly too high, which only just passes, but is no better than guessing one value for all. The 16 free-energy barriers to a first reaction on metals were 26% off, mostly too low, which misses (rev-vdW-DF2 was 26% off, mostly too low, and misses). The 14 free-energy barriers to a layer's decomposition on metals were 51% off, mostly too high, which misses, and is no better than guessing one value for all (rev-vdW-DF2 was 50% off, and misses). The worst was four times too high, in a perfect layer that left its fragments no free site, and 3 more layers gave no value. The 10 chances that a precursor reacts at a collision were 4.2 decades off, too high in 8, which misses, and is no better than guessing one value for all (rev-vdW-DF2 was 4.0 decades off, too high in 8, and misses). About half of those references are our estimates from the dose that saturates a face, whereas the calculation is for its best site. The 12 chances that H₂ or CH₄ reacts at a collision with a metal were 1.6 decades off, too high in 12, which passes (rev-vdW-DF2 was 1.0 decades off, too high in 10, and passes). The 43 full layers' densities were 27% off, which misses. On metals the outcome was right for 42 of 43 molecules that react on heating, and 18 of 27 that leave whole, which misses. Another 5 of its slowest cases hadn't ended. No rate was checked for a precursor of Mo, Ru or Hf, on a native oxide, or for any precursor on a layer.", "The layer is one packing in a small periodic cell, on an ideal slab, and a missing molecule repeats in every cell. A real layer has a range of gaps, and boundaries and dirt, and can spread aside to make room. A co-reactant can also change it, as by hydrolysing a silane's remaining ligands. So these numbers don't say whether a real film grows. No barrier in a layer has been checked against a measurement.", "Forty cases on layers were searched again, from another seed and with twice the effort. In r²SCAN+rVV10, 76 bound states moved by 0.06 eV on average (5% of the binding), and three were lower by 0.2 to 0.9 eV. 126 reactions' tops moved by 0.15 eV (13% of their mean distance from the gas's level): 12 were lower by 0.2 to 1.3 eV, and 14 higher by 0.2 to 1.0. Both searches share their potentials and their rules for sites, and can miss the same path.", "Outside the rates, energies are electronic ones, extrapolated to no smearing, with no zero-point, thermal or entropy terms and no spin–orbit coupling. They hold for this slab and coverage, and the slab's size wasn't varied for this case.", "These are calculated steps on ideal slabs, and no forecast of whether or where a film grows, even where the methods agree. A rule that we built on such steps called 22 of 50 published cases of selective deposition rightly (44%), where always saying “no selectivity” gets 25."], "doubts": ["This is one patch of 1.2 nm² of one glass, whose sites differ from each other and from other patches'."], "on_the_layer_with_one_molecule_missing": {"the_layer_alone": {"room_above_the_roomiest_site_Å": 3.7, "gap_eV": {"r²SCAN+rVV10": 4.31, "HSE06-D3(BJ)": 5.43}, "band_edges_from_the_vacuum_eV": {"r²SCAN+rVV10": {"highest_filled": -5.78, "lowest_empty": -1.47}, "HSE06-D3(BJ)": {"highest_filled": -6.5, "lowest_empty": -1.07}}, "dipole_e_Å": 0.4}, "binding": {"value": {"quantity": "adsorption energy of the whole precursor, which is negative where it binds", "eV": {"r²SCAN+rVV10": -0.77, "HSE06-D3(BJ)": -0.86, "optB88-vdW": -1.0, "rev-vdW-DF2": -0.76, "ωB97M-V": -0.77}, "agreement": "The slab's 5 methods with dispersion agree on the sign, and span 0.24 eV, or 31% of r²SCAN+rVV10's value."}, "held_by": "hydrogen bonding of its O to an inhibitor's H", "shortest_distances_Å": {"its O to an inhibitor's H": 1.99}, "height_of_its_Ru_above_the_undisturbed_layer's_highest_heavy_atom_Å": -0.7, "bader_charge_of_the_bound_molecule_e": 0.0}, "reactions": [{"sort": "loss of its CO to the gas", "equation": "Ru(tmm)(CO)₃ → Ru(tmm)(CO)₂* + CO", "outcome": "DFT converged a saddle. On the way in between the inhibitors, the potential found no hump that lay above both its own top of the reaction and a level 1.1 eV under the gas.", "doubts": ["Some of these results are doubtful; see the notes after them."], "values": [{"quantity": "energy of the saddle, from the layer and the gas apart", "eV": {"r²SCAN+rVV10": 1.36, "HSE06-D3(BJ)": 1.33, "optB88-vdW": 1.05, "rev-vdW-DF2": 1.42, "ωB97M-V": 1.23}, "agreement": "The slab's 5 methods with dispersion agree on the sign, and span 0.37 eV, or 27% of r²SCAN+rVV10's value."}, {"quantity": "barrier, from the bound precursor to the saddle", "eV": {"r²SCAN+rVV10": 2.13, "HSE06-D3(BJ)": 2.18, "optB88-vdW": 2.05, "rev-vdW-DF2": 2.18, "ωB97M-V": 2.0}, "agreement": "The slab's 5 methods with dispersion span 0.18 eV, or 8% of r²SCAN+rVV10's value."}, {"quantity": "that top less the same reaction's on the clean face, each from its own reactants apart, in its own cell and at its own best site, which needn't be the same one", "eV": {"r²SCAN+rVV10": 0.65, "HSE06-D3(BJ)": 0.61, "optB88-vdW": 0.47, "rev-vdW-DF2": 0.53, "ωB97M-V": 0.52}, "agreement": "The slab's 5 methods with dispersion agree on the sign, and span 0.18 eV, or 28% of r²SCAN+rVV10's value."}, {"quantity": "reaction energy with all the products on the surface, from the layer and the gas apart", "eV": {"r²SCAN+rVV10": 0.92, "HSE06-D3(BJ)": 0.85, "optB88-vdW": 0.64, "rev-vdW-DF2": 1.05, "ωB97M-V": 0.67}, "agreement": "The slab's 5 methods with dispersion agree on the sign, and span 0.41 eV, or 45% of r²SCAN+rVV10's value."}, {"quantity": "reaction energy with its last product in the gas, from the layer and the gas apart", "eV": {"r²SCAN+rVV10": 1.04, "HSE06-D3(BJ)": 0.96, "optB88-vdW": 0.8, "rev-vdW-DF2": 1.12, "ωB97M-V": 0.82}, "agreement": "The slab's 5 methods with dispersion agree on the sign, and span 0.32 eV, or 31% of r²SCAN+rVV10's value."}], "states": [{"state": "the reaction's top", "energy_eV": 1.36, "lengths_Å": {"Ru154–O94": 2.66, "Ru154–C165": 2.71}, "height_of_its_Ru_above_the_undisturbed_layer's_highest_heavy_atom_Å": -2.0, "other_changes_among_the_surface's_own_bonds": "Hf71–O94 parted", "bonded_neighbours_Å": {"O94": "H117 0.97, H95 0.98", "C165": "O166 1.13"}, "bader_charges_e": {"O94": -1.22, "Ru154": 0.9, "C165": 1.14}, "gap_eV": {"r²SCAN+rVV10": 3.02, "HSE06-D3(BJ)": 3.92}, "dipole_e_Å": 0.16}, {"state": "the products on the surface", "energy_eV": 0.92, "lengths_Å": {"Ru154–O94": 2.21, "Ru154–C165": 3.86}, "height_of_its_Ru_above_the_undisturbed_layer's_highest_heavy_atom_Å": -2.4, "other_changes_among_the_surface's_own_bonds": "Hf71–O94 parted", "bonded_neighbours_Å": {"O94": "H117 0.98, H95 0.99, Ru154 2.21", "C165": "O166 1.13"}, "bader_charges_e": {"O94": -1.24, "Ru154": 0.95, "C165": 1.21}, "gap_eV": {"r²SCAN+rVV10": 3.54, "HSE06-D3(BJ)": 4.48}, "dipole_e_Å": 0.07}, {"state": "the surface without what leaves", "energy_eV": 1.04, "lengths_Å": {"Ru154–O94": 2.21}, "height_of_its_Ru_above_the_undisturbed_layer's_highest_heavy_atom_Å": -2.4, "other_changes_among_the_surface's_own_bonds": "Hf71–O94 parted", "bonded_neighbours_Å": {"O94": "H117 0.98, H95 0.99, Ru154 2.21"}, "bader_charges_e": {"O94": -1.24, "Ru154": 0.95}, "gap_eV": {"r²SCAN+rVV10": 3.59, "HSE06-D3(BJ)": 4.52}, "dipole_e_Å": 0.14}], "notes_on_the_results": {"doubts": ["Its saddle wasn't followed down to the reactants and the products."]}}, {"sort": "addition of the face's O–H to its tmm ligand and its Ru", "equation": "O–H* + Ru(tmm)(CO)₃ → O–Ru(CO)₃(tmm·H)*"}, {"sort": "an attack at a lone pair of the inhibitor's O", "equation": "[C₄H₁₀O₃P]* + Ru(tmm)(CO)₃ → [C₄H₁₀O₃P]Ru(tmm)(CO)₂* + CO"}], "rates": {"celsius": [150, 250, 350], "gas_pressure_Pa": 10, "log10_collisions_with_a_site_per_second": [4.2, 4.2, 4.1], "the_whole_molecule": {"vibrations": "estimated", "entropy_of_adsorption_J_per_mol_K_at_250_C_and_1_bar": -184, "desorption": {"log10_prefactor_per_second_at_250_C": 17.6, "arrhenius_activation_energy_eV_at_250_C": {"r²SCAN+rVV10": 0.77, "rev-vdW-DF2": 0.75, "optB88-vdW": 1.0, "HSE06-D3(BJ)": 0.85, "ωB97M-V": 0.76}, "log10_rate_constant_per_second": {"r²SCAN+rVV10": [8.4, 10.1, 11.3], "rev-vdW-DF2": [8.6, 10.3, 11.4], "optB88-vdW": [5.7, 8.0, 9.5], "HSE06-D3(BJ)": [7.4, 9.4, 10.7], "ωB97M-V": [8.4, 10.2, 11.4], "spread": [2.9, 2.3, 1.9]}}, "log10_share_of_sites_taken_if_it_did_not_react": {"r²SCAN+rVV10": [-4.1, -6.0, -7.2], "rev-vdW-DF2": [-4.3, -6.1, -7.3], "optB88-vdW": [-1.5, -3.8, -5.4], "HSE06-D3(BJ)": [-3.2, -5.2, -6.5], "ωB97M-V": [-4.2, -6.0, -7.2], "spread": [2.8, 2.3, 1.9]}}, "reactions": [{"equation": "Ru(tmm)(CO)₃ → Ru(tmm)(CO)₂* + CO", "vibrations": "estimated", "over_its_transition_state_from_the_bound_molecule": {"log10_prefactor_per_second_at_250_C": 12.7, "log10_rate_constant_per_second": {"r²SCAN+rVV10": [-13.1, -8.2, -4.8], "rev-vdW-DF2": [-13.7, -8.7, -5.2], "optB88-vdW": [-12.1, -7.4, -4.1], "HSE06-D3(BJ)": [-13.7, -8.7, -5.2], "ωB97M-V": [-11.6, -6.9, -3.8], "spread": [2.1, 1.8, 1.4]}}, "log10_rate_per_site_per_second_if_it_were_the_only_reaction": {"r²SCAN+rVV10": [-17.3, -14.2, -12.0], "rev-vdW-DF2": [-18.1, -14.8, -12.6], "optB88-vdW": [-13.6, -11.2, -9.5], "HSE06-D3(BJ)": [-16.9, -13.9, -11.8], "ωB97M-V": [-15.8, -13.0, -11.0], "spread": [4.5, 3.6, 3.1]}}, {"equation": "O–H* + Ru(tmm)(CO)₃ → O–Ru(CO)₃(tmm·H)*"}, {"equation": "[C₄H₁₀O₃P]* + Ru(tmm)(CO)₃ → [C₄H₁₀O₃P]Ru(tmm)(CO)₂* + CO, where the inhibitor's group is in square brackets", "vibrations": "estimated", "over_its_transition_state_from_the_bound_molecule": {"log10_prefactor_per_second_at_250_C": 13.1, "arrhenius_activation_energy_eV_at_250_C": {"r²SCAN+rVV10": 1.86, "rev-vdW-DF2": 1.92, "optB88-vdW": 1.82, "HSE06-D3(BJ)": 1.91, "ωB97M-V": 1.67}, "log10_rate_constant_per_second": {"r²SCAN+rVV10": [-9.0, -4.7, -1.9], "rev-vdW-DF2": [-9.8, -5.4, -2.4], "optB88-vdW": [-8.6, -4.4, -1.6], "HSE06-D3(BJ)": [-9.6, -5.3, -2.3], "ωB97M-V": [-6.8, -3.0, -0.4], "spread": [3.0, 2.4, 2.0]}}, "log10_reverse_rate_constant_per_second": {"r²SCAN+rVV10": [8.3, 9.1, 9.6], "rev-vdW-DF2": [8.7, 9.4, 9.9], "optB88-vdW": [8.6, 9.3, 9.7], "HSE06-D3(BJ)": [8.0, 8.8, 9.3], "ωB97M-V": [6.7, 7.7, 8.5], "spread": [2.0, 1.7, 1.4]}, "desorption_of_its_by_product": "at once", "log10_chance_that_a_colliding_molecule_reacts_before_it_leaves": {"r²SCAN+rVV10": [-17.3, -14.9, -13.2], "rev-vdW-DF2": [-18.3, -15.7, -13.9], "optB88-vdW": [-14.2, -12.4, -11.1], "HSE06-D3(BJ)": [-17.0, -14.6, -13.0], "ωB97M-V": [-15.2, -13.2, -11.8], "spread": [4.1, 3.3, 2.8]}, "log10_rate_per_site_per_second_if_it_were_the_only_reaction": {"r²SCAN+rVV10": [-13.1, -10.7, -9.0], "rev-vdW-DF2": [-14.1, -11.5, -9.7], "optB88-vdW": [-10.0, -8.2, -7.0], "HSE06-D3(BJ)": [-12.8, -10.4, -8.8], "ωB97M-V": [-11.0, -9.0, -7.6], "spread": [4.1, 3.3, 2.7]}}]}}, "run_times": ["annealing of the layer with the learned potential PET-MAD and D3(BJ), 2 runs (153 to 169 atoms): 1,025 to 1,207 s each on 16 vCPUs (AMD EPYC).", "search for the precursor's poses on the layer with the learned potential PET-MAD and D3(BJ), 2 runs (170 to 186 atoms): 809 to 1,373 s each on 16 vCPUs (AMD EPYC, Intel Xeon).", "search for the precursor's reaction in the layer with the learned potential PET-MAD and D3(BJ), 7 runs (170 to 186 atoms): 2,607 to 3,679 s each on 16 vCPUs (AMD EPYC, Intel Xeon).", "r²SCAN+rVV10 relaxation of a molecule in the DFT code, with the learned potential PET-MAD choosing the steps, 2 runs (2 to 17 atoms): 14 to 42 s each on 8 vCPUs (AMD EPYC).", "r²SCAN+rVV10 single point of a molecule in the DFT code, with a search for lower electronic states, 2 runs (2 to 17 atoms): 18 to 45 s each on 8 vCPUs (AMD EPYC).", "r²SCAN+rVV10 relaxation, with the learned potential PET-MAD choosing the steps, 27 runs (153 to 186 atoms): 43 to 579 s each on 16 vCPUs (AMD EPYC, Intel Xeon).", "anneals by molecular dynamics, and relaxations with a learned potential, and not DFT, 9 runs (170 to 186 atoms): 58 to 226 s each on one shared H100.", "r²SCAN+rVV10 single point, with a search for lower electronic states, 21 runs (153 to 186 atoms): 168 to 1,486 s each on 16 vCPUs (AMD EPYC, Intel Xeon).", "r²SCAN+rVV10 search for a saddle in the DFT code, with the learned potential PET-MAD choosing the steps, 11 runs (170 to 186 atoms): 205 to 2,752 s each on 16 vCPUs (AMD EPYC, Intel Xeon).", "rev-vdW-DF2 single point, with a search for lower electronic states, 2 runs (153 to 169 atoms): 58 to 63 s each on 16 vCPUs (AMD EPYC).", "optB88-vdW single point, with a search for lower electronic states, 2 runs (153 to 169 atoms): 97 to 244 s each on 16 vCPUs (AMD EPYC, Intel Xeon).", "HSE06-D3(BJ) single point, with a search for lower electronic states (169 atoms): 25 s on one H200.", "ωB97M-V single point, with a search for lower electronic states (169 atoms): 75 s on one H200.", "rev-vdW-DF2 single point of a molecule in the DFT code, with a search for lower electronic states, 2 runs (2 to 17 atoms): 12 to 36 s each on 8 vCPUs (AMD EPYC).", "optB88-vdW single point of a molecule in the DFT code, with a search for lower electronic states, 2 runs (2 to 17 atoms): 10 to 38 s each on 8 vCPUs (AMD EPYC).", "HSE06-D3(BJ) single point of a molecule in the DFT code, with a search for lower electronic states (17 atoms): 16 s on one H200.", "ωB97M-V single point of a molecule in the DFT code, with a search for lower electronic states (17 atoms): 24 s on one H200.", "HSE06-D3(BJ) single point of a molecule in the DFT code, with a search for lower electronic states (2 atoms): 11 s on 8 vCPUs (AMD EPYC).", "ωB97M-V single point of a molecule in the DFT code, with a search for lower electronic states (2 atoms): 28 s on 8 vCPUs (AMD EPYC).", "rev-vdW-DF2 single points on 9 structures in the DFT code, with a search for lower electronic states, 2 runs (170 to 186 atoms): 580 to 1,168 s each on 16 vCPUs (AMD EPYC, Intel Xeon).", "optB88-vdW single points on 9 structures in the DFT code, with a search for lower electronic states, 2 runs (170 to 186 atoms): 509 to 1,469 s each on 16 vCPUs (AMD EPYC, Intel Xeon).", "HSE06-D3(BJ) single points on 9 structures in the DFT code, with a search for lower electronic states (186 atoms): 16,941 s on 16 vCPUs (Intel Xeon).", "ωB97M-V single points on 9 structures in the DFT code, with a search for lower electronic states, 2 runs (170 to 186 atoms): 21,492 to 37,640 s each on 16 vCPUs (AMD EPYC, Intel Xeon).", "HSE06-D3(BJ) single point, with a search for lower electronic states (153 atoms): 26 s on one H100.", "ωB97M-V single point, with a search for lower electronic states (153 atoms): 54 s on one H100.", "HSE06-D3(BJ) single points on 9 structures in the DFT code, with a search for lower electronic states (170 atoms): 226 s on one H100."]}